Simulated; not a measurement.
{"material": "AgTaO₃/La₀.₅Bi₀.₅Al₀.₂₅Sc₀.₇₅O₃ on SrTiO₃(001)", "family": "junctions of perovskite oxides", "design": {"substrate": "SrTiO3", "face": "001", "first": "AgTaO3", "second": "La0.5Bi0.5Al0.25Sc0.75O3"}, "junction": "AgTaO₃/La₀.₅Bi₀.₅Al₀.₂₅Sc₀.₇₅O₃ on SrTiO₃(001)", "structure": "perovskite", "substrate": "SrTiO₃", "face": "(001)", "method": {"program": "dft", "version": "0.2.0 for most permittivities and relaxations of superlattices", "settings": "PAW at 520 eV. Each layer is relaxed in r²SCAN as a strained bulk crystal. Its band edges are those of a dielectric-dependent hybrid, which is PBE0 with its share of exact exchange set once to the inverse of the layer's electronic permittivity in r²SCAN. r²SCAN adds the shifts from a finer k-mesh and from spin–orbit coupling. The potentials at the atoms of an r²SCAN superlattice line up the two layers, whose middles are held while the interfaces relax, and the barriers are the mean of its two interfaces'."}, "check_against_measurements": {"summary": "The barrier for holes was compared with five measured junctions (Schafranek et al., 2011; Treske et al., 2015; Baniecki et al., 2017; Kim et al., 2019; Hoffmann et al., 2026), which are too few for a verdict. Two of the five are photoemission values that their authors think 0.3 and 0.4 eV too small, and two more junctions were left out since laboratories disagree. Its mean error was 0.58 eV in a value, more than the measured values' mean size of 0.34 eV, and 0.43 eV in a change between two junctions, which beats predicting no change (0.73 eV) only through one of the five. Two barriers calculated as 1.1 eV were measured as 0.16 and 0.30 eV, and one calculated as −0.54 eV as 0.15 eV. HSE06, which hadn't been chosen beforehand, did better on the same five, with 0.37 eV in a value and 0.16 eV in a change. The barrier for electrons did worse than predicting no change, with a mean error of 1.2 eV on six junctions, whose values were derived from valence offsets and gaps, or from tunnelling fits that their authors call underestimates (Kim et al., 2017 and 2019; Cho et al., 2021). Alloys and the gaps are unchecked.", "properties": {"barrier for holes": {"bar": "missed, with too few cases, an error in a change of 0.43 eV, against a bar of 0.35 and 0.73 for predicting no change, and an error in a value of 0.58 eV, against a bar of 0.17", "least_change_taken_as_resolved": "0.75 eV"}}, "failed": {"barrier for electrons": "an error in a change of 0.83 eV, against a bar of 0.13 and 0.27 for predicting no change"}}, "warnings": "An alloy is one small ordered cell, the interfaces are undoped, and the atoms don't vibrate. Whether a layer could be grown, or would relax its strain, separate or take another structure, is untested. Each bulk layer keeps a centre of inversion, so a ferroelectric is calculated unpolarised. The superlattice's free planes can polarise. In five junctions with a titanate, barring their moves in the plane changed the r²SCAN line-up by up to 0.05 eV. Relaxed in the DFT code's r²SCAN, eleven alloys' lattice constants lay from 0.1% below to 0.8% above the interpolated ones, so an alloy's strains can be out by that much. Two B cations in equal amounts are in rock-salt order, whose gap may be far from a random alloy's. The layers share an AO plane at one interface and a BO₂ plane at the other, and the barriers are the mean of the two. Those planes leave no charge even where the cations' valences differ, so any electron gas is left out.", "definitions": "The barrier for electrons is the second layer's conduction edge less the first's, and that for holes is the first's valence edge less the second's. Of the four methods, the last is the result, and the only one that the check against measurements speaks of. The substrate only sets the lattice in the plane. Strain is positive under tension, against a lattice that in an alloy is interpolated linearly between calculated ones.", "barriers_from_the_first_layer_into_the_second_eV": {"r²SCAN": {"electrons": 1.425, "holes": -0.371}, "HSE06": {"electrons": 1.339, "holes": -0.718}, "dielectric-dependent hybrid": {"electrons": 1.38, "holes": -0.508}, "that hybrid with spin–orbit coupling": {"electrons": 0.748, "holes": -0.405}}, "calculated_alignment": "staggered (type II)", "layers": [{"material": "AgTaO₃", "is_an_ordered_model_of_an_alloy": false, "strains_along_the_cell_vectors_in_the_plane_percent": [-0.54, -0.54], "principal_strains_in_the_plane_percent": [-0.54, -0.54], "strain_along_the_growth_percent": 0.44, "mean_bonds_A": {"Ta–O": 1.987}, "mean_B_O_B_angles_degrees": {"in the plane": 159.7, "across the plane": 163.9}, "electronic_permittivity_r2scan": 5.94, "share_of_exact_exchange": 0.168, "orbitals_of_the_edges_r2scan": {"valence": {"O 2p": 0.431, "Ag 4d": 0.563}, "conduction": {"Ta 5d": 1.0}}, "gap_eV": {"r²SCAN": 2.304, "HSE06": 3.408, "dielectric-dependent hybrid": 3.41, "that hybrid with spin–orbit coupling": 3.285}, "structure_before_relaxing_A": {"symbols": ["O", "O", "O", "O", "O", "O", "O", "O", "O", "O", "O", "O", "Ta", "Ta", "Ta", "Ta", "Ag", "Ag", "Ag", "Ag"], "cell": [[5.524, 0.0, 0.0], [0.0, 5.524, 0.0], [0.0, 0.0, 7.879565]], "positions": [[1.2429, 1.5191, -0.197003], [4.0049, 1.2429, 0.197003], [1.5191, 4.2811, -0.197003], [4.2811, 4.0049, 0.197003], [0.276181, 0.0, 1.969891], [2.485819, 2.762, 1.969891], [1.5191, 1.2429, 4.136785], [4.2811, 1.5191, 3.74278], [1.2429, 4.0049, 4.136785], [4.0049, 4.2811, 3.74278], [-0.276181, 0.0, 5.909673], [3.038181, 2.762, 5.909673], [0.0, 0.0, 0.0], [2.762, 2.762, 0.0], [0.0, 0.0, 3.939782], [2.762, 2.762, 3.939782], [2.762, 0.0, 1.969891], [0.0, 2.762, 1.969891], [2.762, 0.0, 5.909673], [0.0, 2.762, 5.909673]]}, "structure_after_relaxing_A": {"symbols": ["O", "O", "O", "O", "O", "O", "O", "O", "O", "O", "O", "O", "Ta", "Ta", "Ta", "Ta", "Ag", "Ag", "Ag", "Ag"], "cell": [[5.524, 0.0, 0.0], [0.0, 5.524, 0.0], [0.0, 0.136939, 7.888269]], "positions": [[1.178247, 1.719462, 7.688302], [3.940247, 1.179477, 0.199967], [1.583753, 4.481462, 7.688302], [4.345753, 3.941477, 0.199967], [0.27963, 0.034235, 1.972067], [2.48237, 2.796235, 1.972067], [1.583753, 1.247947, 4.144102], [4.345753, 1.650993, 3.744168], [1.178247, 4.009947, 4.144102], [3.940247, 4.412993, 3.744168], [5.24437, 0.102704, 5.916202], [3.04163, 2.864704, 5.916202], [0.0, 0.0, 0.0], [2.762, 2.762, 0.0], [0.0, 0.06847, 3.944135], [2.762, 2.83047, 3.944135], [2.748372, 0.034235, 1.972067], [0.013628, 2.796235, 1.972067], [2.775628, 0.102704, 5.916202], [-0.013628, 2.864704, 5.916202]]}}, {"material": "La₀.₅Bi₀.₅Al₀.₂₅Sc₀.₇₅O₃", "is_an_ordered_model_of_an_alloy": true, "strains_along_the_cell_vectors_in_the_plane_percent": [-1.8, -1.8], "principal_strains_in_the_plane_percent": [-1.8, -1.8], "strain_along_the_growth_percent": 2.14, "mean_bonds_A": {"Al–O": 1.942, "Sc–O": 2.085}, "mean_B_O_B_angles_degrees": {"in the plane": 149.0, "across the plane": 152.6}, "electronic_permittivity_r2scan": 5.34, "share_of_exact_exchange": 0.187, "orbitals_of_the_edges_r2scan": {"valence": {"O 2p": 0.8, "La 4f": 0.008, "Bi 6s": 0.179}, "conduction": {"O 2s": 0.053, "O 2p": 0.14, "Sc 3d": 0.092, "La 5d": 0.048, "La 4f": 0.027, "Bi 6p": 0.626}}, "gap_eV": {"r²SCAN": 3.358, "HSE06": 4.029, "dielectric-dependent hybrid": 4.282, "that hybrid with spin–orbit coupling": 3.628}, "structure_before_relaxing_A": {"symbols": ["O", "O", "O", "O", "O", "O", "O", "O", "O", "O", "O", "O", "Al", "Sc", "Sc", "Sc", "La", "Bi", "La", "Bi"], "cell": [[5.524, 0.0, 0.0], [0.0, 5.524, 0.0], [0.0, 0.0, 8.041952]], "positions": [[1.2429, 1.5191, -0.201048], [4.0049, 1.2429, 0.201048], [1.5191, 4.2811, -0.201048], [4.2811, 4.0049, 0.201048], [0.276202, 0.0, 2.010488], [2.485798, 2.762, 2.010488], [1.2429, 1.5191, 4.222024], [4.0049, 1.2429, 3.819929], [1.5191, 4.2811, 4.222024], [4.2811, 4.0049, 3.819929], [-0.276202, 0.0, 6.031464], [3.038202, 2.762, 6.031464], [0.0, 0.0, 0.0], [2.762, 2.762, 0.0], [0.0, 0.0, 4.020976], [2.762, 2.762, 4.020976], [2.762, 0.0, 2.010488], [0.0, 2.762, 2.010488], [2.762, 0.0, 6.031464], [0.0, 2.762, 6.031464]]}, "structure_after_relaxing_A": {"symbols": ["O", "O", "O", "O", "O", "O", "O", "O", "O", "O", "O", "O", "Al", "Sc", "Sc", "Sc", "La", "Bi", "La", "Bi"], "cell": [[5.524, 0.0, 0.0], [0.0, 5.524, 0.0], [0.02538, -0.007511, 8.124855]], "positions": [[1.1117, 1.537427, 7.74808], [3.981087, 1.096166, 0.288846], [1.568293, 4.420324, 7.836009], [4.43768, 3.979063, 0.376775], [0.436336, 0.162922, 1.930932], [2.242503, 2.818505, 2.016732], [1.087906, 1.683093, 4.565084], [3.799739, 1.02403, 3.77239], [1.749641, 4.492459, 4.352465], [4.461473, 3.833396, 3.559771], [5.113044, -0.170432, 6.193923], [3.306877, 2.697984, 6.108123], [-0.0, 0.0, 0.0], [2.762, 2.762, 0.0], [0.01269, -0.003755, 4.062427], [2.77469, 2.758245, 4.062427], [2.825602, -0.177817, 2.006645], [-0.023937, 2.565956, 1.933236], [2.723777, 0.170307, 6.11821], [0.049317, 2.950533, 6.191619]]}}], "superlattice": {"thicknesses_A": {"AgTaO₃": 21.7, "La₀.₅Bi₀.₅Al₀.₂₅Sc₀.₇₅O₃": 26.4}, "atoms_held": [1, 3, 6, 8, 11, 14, 17, 20, 23, 26, 29, 31, 34, 36, 39, 42, 45, 48, 51, 53, 56, 59, 63, 66, 70, 73, 76, 79, 82, 85, 89, 92, 95, 98, 102, 105, 108, 111, 115, 118], "structure_before_relaxing_A": {"symbols": ["O", "O", "O", "O", "O", "O", "O", "O", "O", "O", "O", "O", "O", "O", "O", "O", "O", "O", "O", "O", "O", "O", "O", "O", "O", "O", "O", "O", "O", "O", "O", "O", "O", "Ta", "Ta", "Ta", "Ta", "Ta", "Ta", "Ta", "Ta", "Ta", "Ta", "Ta", "Ag", "Ag", "Ag", "Ag", "Ag", "Ag", "Ag", "Ag", "Ag", "Ag", "Ag", "O", "O", "O", "O", "O", "O", "O", "O", "O", "O", "O", "O", "O", "O", "O", "O", "O", "O", "O", "O", "O", "O", "O", "O", "O", "O", "O", "O", "O", "O", "O", "O", "O", "O", "O", "O", "O", "O", "O", "Al", "Al", "Al", "Sc", "Sc", "Sc", "Sc", "Sc", "Sc", "Sc", "Sc", "Sc", "Sc", "La", "La", "La", "Bi", "Bi", "Bi", "La", "La", "La", "La", "Bi", "Bi", "Bi"], "cell": [[5.524, 0.0, 0.0], [0.0, 5.524, 0.0], [0.082485, 0.352172, 48.098518]], "positions": [[1.260732, 1.934694, 47.898551], [1.178247, 1.719462, 7.688302], [1.178247, 1.856401, 15.576571], [3.940247, 1.316416, 8.088236], [3.940247, 1.453355, 15.976505], [1.666238, 4.696694, 47.898551], [1.583753, 4.481462, 7.688302], [1.583753, 4.618401, 15.576571], [4.345753, 4.078416, 8.088236], [4.345753, 4.215355, 15.976505], [0.27963, 0.034235, 1.972067], [0.27963, 0.171174, 9.860336], [0.27963, 0.308113, 17.748605], [2.48237, 2.796235, 1.972067], [2.48237, 2.933174, 9.860336], [2.48237, 3.070113, 17.748605], [1.583753, 1.247947, 4.144102], [1.583753, 1.384886, 12.032371], [1.583753, 1.521825, 19.92064], [4.345753, 1.650993, 3.744168], [4.345753, 1.787932, 11.632437], [4.345753, 1.924871, 19.520706], [1.178247, 4.009947, 4.144102], [1.178247, 4.146886, 12.032371], [1.178247, 4.283825, 19.92064], [3.940247, 4.412993, 3.744168], [3.940247, 4.549932, 11.632437], [3.940247, 4.686871, 19.520706], [5.24437, 0.102704, 5.916202], [5.24437, 0.239643, 13.804471], [3.04163, 2.864704, 5.916202], [3.04163, 3.001643, 13.804471], [3.04163, 3.138582, 21.69274], [0.0, -0.0, -0.0], [5.524, 0.136939, 7.888269], [5.524, 0.273878, 15.776538], [2.762, 2.898939, 7.888269], [2.762, 3.035878, 15.776538], [5.524, 0.06847, 3.944135], [5.524, 0.205409, 11.832404], [5.524, 0.342348, 19.720673], [2.762, 2.83047, 3.944135], [2.762, 2.967409, 11.832404], [2.762, 3.104348, 19.720673], [2.748372, 0.034235, 1.972067], [2.748372, 0.171174, 9.860336], [2.748372, 0.308113, 17.748605], [0.013628, 2.796235, 1.972067], [5.537628, 2.933174, 9.860336], [5.537628, 3.070113, 17.748605], [2.775628, 0.102704, 5.916202], [2.775628, 0.239643, 13.804471], [5.510372, 2.864704, 5.916202], [5.510372, 3.001643, 13.804471], [5.510372, 3.138582, 21.69274], [1.092665, 1.919642, 23.347179], [1.118045, 1.912131, 31.472034], [1.143425, 1.90462, 39.596889], [3.987432, 1.47087, 24.0128], [4.012812, 1.463359, 32.137655], [4.038192, 1.455848, 40.26251], [3.981087, 1.096166, 0.288846], [1.549258, 4.802539, 23.435108], [1.574638, 4.795028, 31.559963], [1.600018, 4.787517, 39.684818], [4.444025, 4.353767, 24.100729], [4.469405, 4.346256, 32.225584], [4.494785, 4.338745, 40.350439], [4.43768, 3.979063, 0.376775], [0.442681, 0.537626, 25.654886], [0.468061, 0.530115, 33.779741], [0.493441, 0.522604, 41.904596], [2.248848, 3.193209, 25.740686], [2.274228, 3.185698, 33.865541], [2.299608, 3.178187, 41.990396], [1.094251, 2.057797, 28.289038], [1.119631, 2.050286, 36.413893], [1.145011, 2.042775, 44.538748], [3.806084, 1.398734, 27.496344], [3.831464, 1.391223, 35.621199], [3.856844, 1.383712, 43.746054], [1.755986, 4.867163, 28.076419], [1.781366, 4.859652, 36.201274], [1.806746, 4.852141, 44.326129], [4.467818, 4.2081, 27.283725], [4.493198, 4.200589, 35.40858], [4.518578, 4.193078, 43.533435], [5.094009, 0.211783, 21.793022], [5.119389, 5.728272, 29.917877], [5.144769, 5.720761, 38.042732], [5.170149, 5.71325, 46.167587], [3.313222, 3.072688, 29.832077], [3.338602, 3.065177, 37.956932], [3.363982, 3.057666, 46.081787], [5.530345, 0.374704, 23.723954], [5.555725, 0.367193, 31.848809], [5.581105, 0.359682, 39.973664], [2.768345, 3.136704, 23.723954], [2.793725, 3.129193, 31.848809], [2.819105, 3.121682, 39.973664], [2.762, 2.762, 0.0], [5.543035, 0.370949, 27.786381], [5.568415, 0.363438, 35.911236], [5.593795, 0.355927, 44.036091], [2.781035, 3.132949, 27.786381], [2.806415, 3.125438, 35.911236], [2.831795, 3.117927, 44.036091], [2.831947, 0.196887, 25.730599], [2.857327, 5.713376, 33.855454], [2.882707, 5.705865, 41.980309], [5.506408, 2.94066, 25.65719], [5.531788, 2.933149, 33.782045], [5.557168, 2.925638, 41.9069], [2.704742, 0.552522, 21.717309], [2.730122, 0.545011, 29.842164], [2.755502, 0.5375, 37.967019], [2.780882, 0.529989, 46.091874], [0.055662, 3.325237, 29.915573], [0.081042, 3.317726, 38.040428], [0.106422, 3.310215, 46.165283]]}, "structure_after_relaxing_A": {"symbols": ["O", "O", "O", "O", "O", "O", "O", "O", "O", "O", "O", "O", "O", "O", "O", "O", "O", "O", "O", "O", "O", "O", "O", "O", "O", "O", "O", "O", "O", "O", "O", "O", "O", "Ta", "Ta", "Ta", "Ta", "Ta", "Ta", "Ta", "Ta", "Ta", "Ta", "Ta", "Ag", "Ag", "Ag", "Ag", "Ag", "Ag", "Ag", "Ag", "Ag", "Ag", "Ag", "O", "O", "O", "O", "O", "O", "O", "O", "O", "O", "O", "O", "O", "O", "O", "O", "O", "O", "O", "O", "O", "O", "O", "O", "O", "O", "O", "O", "O", "O", "O", "O", "O", "O", "O", "O", "O", "O", "O", "Al", "Al", "Al", "Sc", "Sc", "Sc", "Sc", "Sc", "Sc", "Sc", "Sc", "Sc", "Sc", "La", "La", "La", "Bi", "Bi", "Bi", "La", "La", "La", "La", "Bi", "Bi", "Bi"], "cell": [[5.524, 0.0, 0.0], [0.0, 5.524, 0.0], [0.082485, 0.352172, 48.098518]], "positions": [[1.197138, 1.859151, 47.597969], [1.178247, 1.719462, 7.688302], [1.175663, 1.859874, 15.585907], [3.940247, 1.316416, 8.088236], [3.941884, 1.465331, 15.98039], [1.635333, 4.713606, 47.65672], [1.583753, 4.481462, 7.688302], [1.579774, 4.622378, 15.566664], [4.345753, 4.078416, 8.088236], [4.339662, 4.219949, 15.980382], [0.368803, 0.084266, 1.979346], [0.27963, 0.171174, 9.860336], [0.274541, 0.290566, 17.759106], [2.378934, 2.790739, 2.05923], [2.48237, 2.933174, 9.860336], [2.462198, 3.088719, 17.740854], [1.578173, 1.260787, 4.212565], [1.583753, 1.384886, 12.032371], [1.607498, 1.536122, 19.97705], [4.349114, 1.63881, 3.738627], [4.345753, 1.787932, 11.632437], [4.353311, 1.968708, 19.522887], [1.205289, 4.048289, 4.203639], [1.178247, 4.146886, 12.032371], [1.213334, 4.355765, 19.985259], [3.985912, 4.401364, 3.713625], [3.940247, 4.549932, 11.632437], [3.866058, 4.797519, 19.564437], [5.209705, 0.108984, 5.928714], [5.24437, 0.239643, 13.804471], [3.063929, 2.877436, 5.938742], [3.04163, 3.001643, 13.804471], [3.084082, 3.167592, 21.624097], [-0.015925, -0.005179, 0.095594], [5.524, 0.136939, 7.888269], [5.518683, 0.27918, 15.788391], [2.762, 2.898939, 7.888269], [2.75744, 3.045034, 15.759112], [5.541262, 0.069451, 4.004798], [5.524, 0.205409, 11.832404], [5.500871, 0.373286, 19.764943], [2.770906, 2.829747, 3.933961], [2.762, 2.967409, 11.832404], [2.756086, 3.145683, 19.703352], [2.777757, 0.01948, 1.968512], [2.748372, 0.171174, 9.860336], [2.722254, 0.331489, 17.71337], [0.003756, 2.760456, 1.96023], [5.537628, 2.933174, 9.860336], [5.53739, 3.08872, 17.759199], [2.769688, 0.103847, 5.931465], [2.775628, 0.239643, 13.804471], [5.507224, 2.86563, 5.92224], [5.510372, 3.001643, 13.804471], [5.509098, 3.179961, 21.957622], [1.1836, 1.825445, 23.418595], [1.118045, 1.912131, 31.472034], [1.144174, 1.899437, 39.589882], [3.994606, 1.462069, 23.906833], [4.012812, 1.463359, 32.137655], [4.036974, 1.455026, 40.2419], [3.864075, 0.981742, 0.122737], [1.548623, 4.800821, 23.557301], [1.574638, 4.795028, 31.559963], [1.594673, 4.78109, 39.671574], [4.369348, 4.436809, 24.072082], [4.469405, 4.346256, 32.225584], [4.48689, 4.338151, 40.335301], [4.528839, 3.809622, 0.143347], [0.38618, 0.57259, 25.684375], [0.468061, 0.530115, 33.779741], [0.480378, 0.50886, 41.860048], [2.272511, 3.164612, 25.740655], [2.274228, 3.185698, 33.865541], [2.30228, 3.172072, 41.95901], [1.102847, 2.052821, 28.300202], [1.119631, 2.050286, 36.413893], [1.148909, 2.019738, 44.447642], [3.785448, 1.372134, 27.536437], [3.831464, 1.391223, 35.621199], [3.856132, 1.375868, 43.696875], [1.763374, 4.865939, 28.051457], [1.781366, 4.859652, 36.201274], [1.805296, 4.846996, 44.240496], [4.495713, 4.18114, 27.267352], [4.493198, 4.200589, 35.40858], [4.533659, 4.165944, 43.530224], [5.227153, 0.330539, 21.68535], [5.122815, 5.72747, 29.920938], [5.144769, 5.720761, 38.042732], [5.174613, 5.695983, 46.069386], [3.314001, 3.082212, 29.83328], [3.338602, 3.065177, 37.956932], [3.348305, 3.032749, 46.043458], [5.560319, 0.372812, 23.778743], [5.555725, 0.367193, 31.848809], [5.574746, 0.356109, 39.948133], [2.743556, 3.108369, 23.702242], [2.793725, 3.129193, 31.848809], [2.818803, 3.117994, 39.9548], [2.755892, 2.774372, 0.074924], [5.538135, 0.375599, 27.795117], [5.568415, 0.363438, 35.911236], [5.600857, 0.355179, 43.942633], [2.794072, 3.128917, 27.785683], [2.806415, 3.125438, 35.911236], [2.819549, 3.111248, 43.997009], [2.831818, 0.205974, 25.738475], [2.857327, 5.713376, 33.855454], [2.871533, 5.70064, 41.940103], [5.537692, 2.979387, 25.587688], [5.531788, 2.933149, 33.782045], [5.560056, 2.921358, 41.877039], [2.745601, 0.398635, 21.91997], [2.727501, 0.543721, 29.835329], [2.755502, 0.5375, 37.967019], [2.772566, 0.551778, 45.993842], [0.059541, 3.318903, 29.908677], [0.081042, 3.317726, 38.040428], [0.041546, 3.338619, 46.062637]]}}, "run_times": ["r²SCAN relaxation of a strained layer in the DFT code, 4 runs (20 atoms): 31 to 167 s each on 16 vCPUs (AMD EPYC, Intel Xeon).", "r²SCAN bands and permittivity of a strained layer in the DFT code, 2 runs (20 atoms): 121 to 159 s each on 16 vCPUs (Intel Xeon).", "r²SCAN, HSE06, dielectric-dependent hybrid and spin–orbit levels of a strained layer in the DFT code, 2 runs (20 atoms): 78 to 211 s each on 16 vCPUs (AMD EPYC).", "r²SCAN relaxation of the superlattice (120 atoms): 264 s on 16 vCPUs (Intel Xeon)."]}